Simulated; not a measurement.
{"material": "amorphous La₂Sr₂O₅ on monolayer MoS₂", "family": "amorphous insulators on monolayer channels", "design": {"channel": "MoS2", "host": "La", "guest": "Sr", "share": 0.5, "nitrogen": 0}, "what": "one periodic stack of amorphous La₂Sr₂O₅ and monolayer MoS₂, with two interfaces", "formula": "La24Mo12Sr24H8O64S24", "method": "A stack is periodic, with one perfect trigonal prismatic sheet of 12 formula units between the two faces of a film of the insulator. The film was melted and quenched alone by the learned potential PET-MAD, with every mass set to 25 u, and four hydrogens on each face, which extra anions balance (two H₂O in an oxide). Restraints kept it within 21 Å, the anions apart, and each hydrogen on an anion near its face. That potential, with D3's dispersion, laid the sheet on the film and set the stack's height. Then r²SCAN+rVV10 relaxed its atoms for up to about eight steps at Γ, and r²SCAN at one other k-point lined up the sheet and the film's middle by the potentials at their atoms. The insulator's edges are medians over 6 cells of the glass alone, which PET-MAD quenched and r²SCAN relaxed. They are from PBE0 with 1/ε∞ of exact exchange, in one snapshot of PET-MAD's zero-point and 300 K vibrations. The sheet is cut from the 2H crystal, as r²SCAN+rVV10 relaxes that. Its edges are the free sheet's in HSE06, each moved as spin–orbit coupling moves r²SCAN's. The code is our DFT code, but for the crystal, the spin–orbit shifts and the glass's ε∞, which are VASP's.", "check_against_measurements": {"summary": "This method failed its check, against 20 barriers for holes by photoemission on MoS₂ and WS₂ of one or more layers. A change of insulator was 1.31 eV off (root mean square), where 0.5 was allowed and predicting no change gives 1.28. The values were 1.0 eV off, and the worst, one each of TiO₂ and ZnO, 2.5 eV. Three changes of channel on silica were 0.95 eV off, against 0.57. Six conduction edges by internal photoemission were from 0.4 eV too low to 1.4 eV too high. These figures are from before hydrogen was tethered to the anions in the melt. The channel's gap, which the barrier for electrons subtracts, is unchecked, as are the density, the permittivity and the bonds.", "properties": {}}, "caveats": ["The barriers rest on the dipoles of the film's faces, which the potential and the assumed amount of hydrogen set, and the standard errors leave that out. The potential feels no long-range field, and nothing keeps a film unpolarised. So a stack's barriers are for the film's middle, between faces whose own can differ by 2 eV. An insulator that is grown on a sheet may meet it quite differently, and its screening of the sheet's gap isn't included.", "A stack has a gap if r²SCAN gives it over 0.3 eV at its one k-point. The others are averaged in, and the mean is unsound if they are the majority.", "By our own rule, a cell is partly crystallised if its cations' strongest Bragg peak is over half a perfect crystal's. Glassy ones have 0.15 to 0.4 of it, and some lie between.", "The hybrid's gaps of these glasses can miss those of real films by about 2 eV either way. Silica's is 9.9 eV against a measured 8.9 (Afanas'ev and Stesmans, 2000).", "The quick quench leaves defects in some films, such as molecules of water, or silicon with under four anions."], "this_stack": {"electron_barrier_ev": null, "hole_barrier_ev": null, "r2scan_gap_at_one_k_point_ev": 0.132}, "mean_of_all_stacks": {"electron_barrier_ev": null, "hole_barrier_ev": null, "percent_with_a_gap": 12.5}, "partly_crystallised": false, "strongest_bragg_peak_of_the_cations": 0.354, "closest_pair_across_without_hydrogen": {"atoms": "S–O", "angstrom": 2.69}, "hydrogens_on_no_anion": 0, "oxygens_with_two_or_more_hydrogens": 0, "quench_ps": 15.3, "structure_from_learned_potential": {"lattice_angstrom": [[11.0, 0.0, 0.0], [-5.5, 9.526, 0.0], [0.0, 0.0, 27.332]], "sites_fractional": [["Mo", 0.1601, 0.6642, 0.0493], ["S", 0.8238, 0.3262, 0.9932], ["S", 0.8271, 0.331, 0.1062], ["Mo", 0.3264, 0.9976, 0.0486], ["S", 0.9941, 0.6644, 0.9918], ["S", 0.993, 0.6647, 0.1059], ["Mo", 0.1626, 0.1646, 0.0475], ["S", 0.8247, 0.829, 0.9928], ["S", 0.8253, 0.8257, 0.1038], ["Mo", 0.327, 0.4969, 0.0487], ["S", 0.9932, 0.164, 0.9917], ["S", 0.9984, 0.1678, 0.1035], ["Mo", 0.4934, 0.8299, 0.0497], ["S", 0.1595, 0.4981, 0.9924], ["S", 0.1602, 0.4972, 0.1061], ["Mo", 0.492, 0.3297, 0.0486], ["S", 0.1599, 0.9963, 0.9909], ["S", 0.159, 0.9977, 0.1049], ["Mo", 0.656, 0.6602, 0.0483], ["S", 0.3273, 0.3311, 0.9909], ["S", 0.3261, 0.3295, 0.1053], ["Mo", 0.8257, 0.9974, 0.0489], ["S", 0.4925, 0.6649, 0.9917], ["S", 0.4932, 0.663, 0.1059], ["Mo", 0.6583, 0.163, 0.0501], ["S", 0.3283, 0.8307, 0.9924], ["S", 0.3272, 0.8326, 0.1056], ["Mo", 0.8261, 0.4966, 0.0489], ["S", 0.4938, 0.1629, 0.9922], ["S", 0.4918, 0.1643, 0.106], ["Mo", 0.9947, 0.83, 0.0483], ["S", 0.659, 0.4953, 0.9915], ["S", 0.6581, 0.496, 0.1056], ["Mo", 0.9935, 0.3318, 0.0488], ["S", 0.6576, 0.9974, 0.9932], ["S", 0.6596, 0.9974, 0.1067], ["Sr", 0.6826, 0.4433, 0.6826], ["O", 0.8602, 0.0166, 0.468], ["La", 0.2894, 0.7557, 0.6063], ["Sr", 0.0256, 0.8583, 0.6642], ["La", 0.8643, 0.0041, 0.1959], ["O", 0.8147, 0.8817, 0.7955], ["La", 0.5463, 0.9547, 0.867], ["Sr", 0.3188, 0.8498, 0.7353], ["La", 0.6809, 0.1957, 0.5139], ["Sr", 0.2828, 0.4541, 0.3711], ["O", 0.7615, 0.9907, 0.8941], ["La", 0.9114, 0.1634, 0.4037], ["O", 0.7574, 0.5972, 0.605], ["Sr", 0.9305, 0.4608, 0.6019], ["O", 0.1925, 0.3089, 0.7147], ["O", 0.851, 0.8964, 0.5768], ["O", 0.3181, 0.9819, 0.412], ["O", 0.8281, 0.2634, 0.6735], ["Sr", 0.6992, 0.1939, 0.7655], ["Sr", 0.4921, 0.3845, 0.2855], ["Sr", 0.9683, 0.8786, 0.4255], ["O", 0.9813, 0.6419, 0.3999], ["La", 0.8801, 0.8866, 0.8755], ["O", 0.0918, 0.7732, 0.5941], ["O", 0.9592, 0.2745, 0.7844], ["La", 0.5596, 0.4274, 0.5616], ["O", 0.7865, 0.2028, 0.3416], ["O", 0.751, 0.7125, 0.4748], ["O", 0.6193, 0.3702, 0.3623], ["Sr", 0.8618, 0.4485, 0.3357], ["O", 0.3056, 0.3108, 0.5362], ["O", 0.0583, 0.1042, 0.8435], ["Sr", 0.9186, 0.2432, 0.8738], ["O", 0.1263, 0.9645, 0.5007], ["La", 0.5673, 0.0815, 0.6395], ["O", 0.1981, 0.6145, 0.7782], ["O", 0.1317, 0.1258, 0.6295], ["O", 0.4923, 0.842, 0.6659], ["O", 0.464, 0.1418, 0.2398], ["O", 0.4028, 0.5038, 0.2222], ["O", 0.1073, 0.3588, 0.4535], ["O", 0.5252, 0.6235, 0.3244], ["O", 0.4469, 0.3747, 0.6365], ["O", 0.914, 0.1938, 0.2352], ["La", 0.991, 0.086, 0.7613], ["Sr", 0.2125, 0.9206, 0.2241], ["O", 0.8477, 0.4977, 0.5177], ["Sr", 0.3062, 0.1867, 0.4489], ["Sr", 0.7738, 0.7544, 0.2906], ["La", 0.9203, 0.7421, 0.5419], ["Sr", 0.57, 0.1337, 0.3892], ["O", 0.031, 0.3091, 0.5801], ["O", 0.1161, 0.1397, 0.395], ["La", 0.6628, 0.486, 0.4355], ["Sr", 0.2318, 0.0316, 0.8345], ["O", 0.5288, 0.9414, 0.783], ["O", 0.6464, 0.6199, 0.7197], ["La", 0.8964, 0.1039, 0.63], ["O", 0.663, 0.1796, 0.8541], ["La", 0.3245, 0.5182, 0.4965], ["O", 0.1604, 0.547, 0.651], ["O", 0.5322, 0.1961, 0.7085], ["O", 0.8132, 0.3, 0.4404], ["La", 0.6796, 0.8686, 0.519], ["O", 0.6976, 0.6333, 0.8553], ["O", 0.8473, 0.9192, 0.3567], ["O", 0.666, 0.8717, 0.242], ["O", 0.9883, 0.9331, 0.2379], ["O", 0.1715, 0.912, 0.3084], ["O", 0.7863, 0.446, 0.778], ["O", 0.4252, 0.9697, 0.5555], ["O", 0.9058, 0.471, 0.8909], ["Sr", 0.2682, 0.0634, 0.5739], ["Sr", 0.0519, 0.1569, 0.5208], ["La", 0.0129, 0.5107, 0.4632], ["O", 0.4787, 0.8936, 0.3281], ["O", 0.31, 0.9765, 0.6546], ["La", 0.4365, 0.7146, 0.2678], ["Sr", 0.2522, 0.4165, 0.797], ["O", 0.3269, 0.6847, 0.4258], ["La", 0.0121, 0.4633, 0.726], ["La", 0.1272, 0.6594, 0.8558], ["O", 0.9563, 0.6345, 0.7029], ["O", 0.161, 0.9995, 0.747], ["Sr", 0.6468, 0.7248, 0.637], ["La", 0.0894, 0.0674, 0.3146], ["O", 0.6375, 0.2803, 0.5895], ["Sr", 0.1402, 0.4023, 0.2453], ["O", 0.762, 0.5256, 0.2675], ["Sr", 0.6667, 0.0885, 0.2715], ["O", 0.5425, 0.2783, 0.4825], ["O", 0.4452, 0.4659, 0.4369], ["La", 0.3196, 0.179, 0.6965], ["Sr", 0.6225, 0.8179, 0.7413], ["La", 0.3331, 0.8669, 0.4796], ["O", 0.306, 0.8751, 0.8673], ["O", 0.0145, 0.7837, 0.836], ["O", 0.4939, 0.6424, 0.5599], ["La", 0.2293, 0.7814, 0.3566], ["O", 0.3976, 0.3084, 0.8351], ["O", 0.1908, 0.5691, 0.3151], ["O", 0.2459, 0.7113, 0.2168], ["O", 0.1864, 0.4648, 0.8752], ["O", 0.205, 0.6426, 0.5245], ["O", 0.8434, 0.9415, 0.6914], ["O", 0.2389, 0.2966, 0.2992], ["La", 0.8435, 0.6777, 0.7718], ["Sr", 0.5813, 0.8046, 0.3901], ["La", 0.2358, 0.3845, 0.6285], ["Sr", 0.6646, 0.3939, 0.859], ["O", 0.7161, 0.0551, 0.5738], ["O", 0.5771, 0.9765, 0.4604], ["H", 0.2573, 0.7084, 0.1819], ["H", 0.4253, 0.5119, 0.1879], ["H", 0.7932, 0.53, 0.2343], ["H", 0.4943, 0.1806, 0.2075], ["H", 0.902, 0.4824, 0.9256], ["H", 0.3537, 0.3091, 0.8656], ["H", 0.603, 0.6165, 0.8528], ["H", 0.2195, 0.4609, 0.9074]]}, "structure_after_r2scan": {"lattice_angstrom": [[11.0, 0.0, 0.0], [-5.5, 9.526, 0.0], [0.0, 0.0, 27.332]], "sites_fractional": [["Mo", 0.1025, 0.6593, 0.0439], ["S", 0.7684, 0.3252, 0.9857], ["S", 0.7682, 0.3255, 0.1003], ["Mo", 0.2695, 0.9915, 0.0429], ["S", 0.936, 0.6596, 0.9864], ["S", 0.9348, 0.6586, 0.1006], ["Mo", 0.1031, 0.1602, 0.0431], ["S", 0.7682, 0.8256, 0.9861], ["S", 0.7662, 0.8212, 0.0988], ["Mo", 0.2682, 0.4916, 0.0434], ["S", 0.9353, 0.1589, 0.9859], ["S", 0.9373, 0.1617, 0.0994], ["Mo", 0.4359, 0.8257, 0.0432], ["S", 0.1022, 0.493, 0.9864], ["S", 0.1021, 0.4919, 0.1009], ["Mo", 0.4359, 0.3247, 0.0429], ["S", 0.1033, 0.9931, 0.9859], ["S", 0.1027, 0.9924, 0.1003], ["Mo", 0.6007, 0.6561, 0.0424], ["S", 0.2694, 0.3257, 0.9859], ["S", 0.2697, 0.3253, 0.1003], ["Mo", 0.7693, 0.9927, 0.043], ["S", 0.4344, 0.6584, 0.9856], ["S", 0.4356, 0.6582, 0.1], ["Mo", 0.6025, 0.1582, 0.043], ["S", 0.2687, 0.8245, 0.9859], ["S", 0.2701, 0.8268, 0.1003], ["Mo", 0.768, 0.4918, 0.0431], ["S", 0.4359, 0.1576, 0.9854], ["S", 0.4359, 0.1583, 0.1001], ["Mo", 0.9358, 0.8252, 0.0431], ["S", 0.6017, 0.4903, 0.9851], ["S", 0.6012, 0.491, 0.1002], ["Mo", 0.9357, 0.3266, 0.0433], ["S", 0.6036, 0.992, 0.9858], ["S", 0.6028, 0.9923, 0.1006], ["Sr", 0.7136, 0.4538, 0.6856], ["O", 0.8703, 0.0067, 0.4729], ["La", 0.3204, 0.7575, 0.6065], ["Sr", 0.0482, 0.8677, 0.6636], ["La", 0.8661, 0.9903, 0.1952], ["O", 0.8367, 0.8919, 0.8054], ["La", 0.5892, 0.9634, 0.8628], ["Sr", 0.3322, 0.8511, 0.7334], ["La", 0.6834, 0.1923, 0.5123], ["Sr", 0.2743, 0.4381, 0.3739], ["O", 0.7976, 0.0127, 0.9058], ["La", 0.9022, 0.146, 0.4071], ["O", 0.7852, 0.5959, 0.6085], ["Sr", 0.9766, 0.4732, 0.5987], ["O", 0.228, 0.3154, 0.7198], ["O", 0.8584, 0.8907, 0.5829], ["O", 0.319, 0.9718, 0.4121], ["O", 0.8566, 0.2887, 0.6723], ["Sr", 0.7346, 0.202, 0.7619], ["Sr", 0.4906, 0.3768, 0.287], ["Sr", 0.968, 0.8687, 0.4289], ["O", 0.981, 0.6371, 0.4012], ["La", 0.9227, 0.9046, 0.8805], ["O", 0.1137, 0.775, 0.5953], ["O", 0.9973, 0.2908, 0.7869], ["La", 0.5791, 0.4322, 0.5621], ["O", 0.7891, 0.19, 0.3402], ["O", 0.7512, 0.6985, 0.4835], ["O", 0.6148, 0.3601, 0.3615], ["Sr", 0.8554, 0.4334, 0.3391], ["O", 0.3267, 0.312, 0.5384], ["O", 0.0972, 0.1203, 0.8503], ["Sr", 0.9528, 0.2639, 0.874], ["O", 0.1394, 0.9645, 0.5022], ["La", 0.593, 0.086, 0.6411], ["O", 0.2337, 0.6262, 0.7859], ["O", 0.1602, 0.1277, 0.6315], ["O", 0.5248, 0.8476, 0.6665], ["O", 0.4616, 0.1237, 0.2392], ["O", 0.3919, 0.4867, 0.2195], ["O", 0.1067, 0.3487, 0.4564], ["O", 0.5281, 0.6119, 0.323], ["O", 0.4895, 0.4175, 0.6421], ["O", 0.9102, 0.1819, 0.2302], ["La", 0.0315, 0.1024, 0.7645], ["Sr", 0.2128, 0.9097, 0.2277], ["O", 0.8418, 0.4717, 0.5212], ["Sr", 0.3074, 0.1762, 0.4485], ["Sr", 0.7756, 0.7428, 0.2925], ["La", 0.9341, 0.7402, 0.5454], ["Sr", 0.5696, 0.1248, 0.3892], ["O", 0.0652, 0.3152, 0.5826], ["O", 0.1155, 0.1349, 0.3954], ["La", 0.6614, 0.4782, 0.4352], ["Sr", 0.2772, 0.0511, 0.8384], ["O", 0.5524, 0.9524, 0.7811], ["O", 0.7116, 0.6519, 0.7229], ["La", 0.9216, 0.112, 0.6312], ["O", 0.7042, 0.1903, 0.8518], ["La", 0.3247, 0.5093, 0.5001], ["O", 0.1886, 0.5527, 0.655], ["O", 0.5619, 0.2079, 0.7096], ["O", 0.8145, 0.2989, 0.4356], ["La", 0.6862, 0.8695, 0.5238], ["O", 0.7577, 0.6431, 0.8709], ["O", 0.8444, 0.906, 0.3595], ["O", 0.6711, 0.8602, 0.24], ["O", 0.9905, 0.9229, 0.2365], ["O", 0.1666, 0.9012, 0.3094], ["O", 0.8207, 0.4584, 0.7749], ["O", 0.4474, 0.9502, 0.5525], ["O", 0.938, 0.4882, 0.8931], ["Sr", 0.301, 0.0661, 0.5734], ["Sr", 0.0661, 0.1524, 0.5237], ["La", 0.0132, 0.5013, 0.4632], ["O", 0.4763, 0.8775, 0.327], ["O", 0.3374, 0.9782, 0.655], ["La", 0.4341, 0.7011, 0.2691], ["Sr", 0.2825, 0.4267, 0.8005], ["O", 0.3184, 0.673, 0.4256], ["La", 0.0468, 0.4803, 0.7281], ["La", 0.1746, 0.679, 0.861], ["O", 0.034, 0.6848, 0.7158], ["O", 0.2, 0.0181, 0.7525], ["Sr", 0.6539, 0.7104, 0.6391], ["La", 0.0861, 0.0568, 0.3169], ["O", 0.5801, 0.2379, 0.5854], ["Sr", 0.1368, 0.3902, 0.2471], ["O", 0.7613, 0.5138, 0.2684], ["Sr", 0.6651, 0.0737, 0.2717], ["O", 0.5432, 0.2653, 0.4759], ["O", 0.4492, 0.4705, 0.4368], ["La", 0.3479, 0.1846, 0.6956], ["Sr", 0.6598, 0.8336, 0.7424], ["La", 0.3372, 0.8564, 0.4791], ["O", 0.358, 0.8964, 0.8797], ["O", 0.0647, 0.8086, 0.8452], ["O", 0.4842, 0.6451, 0.566], ["La", 0.2264, 0.7695, 0.358], ["O", 0.4359, 0.3279, 0.8428], ["O", 0.1989, 0.5623, 0.3144], ["O", 0.2476, 0.7037, 0.2134], ["O", 0.2192, 0.478, 0.8815], ["O", 0.1965, 0.6272, 0.5262], ["O", 0.8782, 0.9747, 0.6996], ["O", 0.2349, 0.286, 0.2995], ["La", 0.8938, 0.6984, 0.7765], ["Sr", 0.5737, 0.7854, 0.3918], ["La", 0.2665, 0.3934, 0.6313], ["Sr", 0.6952, 0.3988, 0.8529], ["O", 0.7474, 0.078, 0.5739], ["O", 0.5882, 0.9686, 0.4564], ["H", 0.2649, 0.6995, 0.1791], ["H", 0.4266, 0.5098, 0.1865], ["H", 0.7998, 0.5226, 0.2361], ["H", 0.4957, 0.17, 0.2081], ["H", 0.9145, 0.5472, 0.9124], ["H", 0.3945, 0.3312, 0.8736], ["H", 0.6691, 0.6385, 0.8646], ["H", 0.2611, 0.461, 0.9096]]}, "definitions": "The barrier for holes is the channel's valence edge less the insulator's, and that for electrons is the insulator's conduction edge less the channel's. By our own rule, the glass's valence edge passes over one filled level for every 20 anions, which in oxides usually puts it 0.2 to 0.7 eV under the highest, and with nitrogen can put it further. Its conduction edge passes over up to as many empty levels that are spread over fewer than ten atoms.", "notes_on_the_results": {"why_null": "Most of this design's stacks have no gap, so charge can cross their interfaces and pin the line-up. The mean barriers are left null, as are those of each stack with no gap."}, "run_times": ["r²SCAN and HSE06 on the channel in our DFT code, 2 runs (3 to 12 atoms): 8 to 30 s each on 16 vCPUs (AMD EPYC, Intel Xeon).", "melt, quench and vibrations of the glass with PET-MAD, 6 runs (99 atoms): 923 to 1,396 s each on 4 vCPUs (AMD EPYC, Intel Xeon).", "r²SCAN relaxation of the glass in our DFT code, 6 runs (99 atoms): 155 to 805 s each on 16 vCPUs (AMD EPYC, Intel Xeon).", "levels of the glass in our DFT code, once with HSE06 and twice with dielectric-dependent PBE0, 6 runs (99 atoms): 366 to 593 s each on 16 vCPUs (AMD EPYC).", "melt and quench of the film with PET-MAD, 16 runs (120 atoms): 720 to 1,402 s each on 4 vCPUs (AMD EPYC, Intel Xeon).", "relaxation of the sheet on the film with PET-MAD and D3, 16 runs (156 atoms): 242 to 757 s each on 4 vCPUs (AMD EPYC, Intel Xeon).", "r²SCAN+rVV10 relaxation of the stack in our DFT code, 16 runs (156 atoms): 91 to 302 s each on 16 vCPUs (AMD EPYC)."]}